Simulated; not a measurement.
{"formula": "KAlH4", "space_group": "I4_1/a", "property": "effective masses", "method": {"name": "r²SCAN without spin–orbit coupling or phonons, as the bare bands' conductivity masses, averaged over each edge's carriers at 300 K", "program": "The DFT code and BoltzTraP2 26.3.1", "known_error": "In our tests against HSE06 with spin–orbit coupling, r²SCAN's mean masses were 8% off for the electrons of 12 semiconductors and 13% off for the holes of nine, which were mostly too light."}, "notes": ["A carrier's mass is the harmonic mean over directions.", "The distance to the next band is the least at one k-point, among the states within 0.1 eV of the edge.", "Coordinates of k are in the reciprocal axes of the conventional cell.", "The remaining notes are on the crystal's structure and ground state.", "The gap in r²SCAN is typically 20 to 30% too narrow, by our tests."], "values": {"electron_mass_mₑ": 0.73, "electron_masses_by_direction_mₑ": {"in the ab plane": 0.56, "along c": 1.9}, "electron_density_of_states_mass_mₑ": 0.89, "effective_density_of_conduction_states_at_300_K_per_cm3": 2.1e+19, "conduction_bottom_at": "Γ", "distance_to_the_next_conduction_band_eV": 0.67, "hole_mass_mₑ": 2.0, "hole_masses_by_direction_mₑ": {"in the ab plane": 2.1, "along c": 1.9}, "hole_density_of_states_mass_mₑ": 5.0, "effective_density_of_valence_states_at_300_K_per_cm3": 2.8e+20, "valence_top_at": "near k = (0.27, 0.17, 0)", "distance_to_the_next_valence_band_eV": 0.36}, "structure": {"origin_choice": 2, "cell": {"a": 5.346, "c": 12.599}, "sites": [["K", "4a", 0, 0.25, 0.125], ["Al", "4b", 0, 0.25, 0.625], ["H", "16f", 0.094, 0.0167, 0.6974]], "relaxed_in": "r²SCAN", "starting_structure": "a calculated one from the Materials Project"}, "ground_state": {"method": "r²SCAN", "program": "dft", "energy_above_hull_meV_per_atom": 0, "magnetic_order": "none"}, "run_times": {"this_property": ["r²SCAN single point with band energies, 2 runs (12 atoms, 75 k-points): 5 s (bands at 1 k-point) and 9 s (bands at 49 k-points) on 4 vCPUs (Intel Xeon).", "r²SCAN single point with band energies, 4 runs (12 atoms, 75 k-points): from 5 s (bands at 257 k-points) to 6 s (bands at 320 k-points) on 16 vCPUs (Intel Xeon), summing to 22 s.", "BoltzTraP2, band interpolation and Boltzmann transport (12 atoms, 4 bands, 550 irreducible k-points): 9 s on 4 vCPUs (AMD EPYC).", "Together these used 7.4 vCPU-minutes."]}}